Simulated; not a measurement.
{"formula": "LiTi2(PO4)3", "space_group": "R-3c", "property": "dielectric response", "method": {"name": "r²SCAN perturbation theory, at 0 K", "program": "dft", "known_error": "In our tests against measurements, in r²SCAN, electronic permittivities under 5, in transition metals' compounds, were typically 10% off (4 crystals), and static ones under 20 were 4% off (85, mostly measured at room temperature)."}, "notes": ["The indices and the reflectance, at normal incidence, hold well below the gap and above the vibrations, and the polarisability is by Clausius and Mossotti's relation. A single permittivity is a mean over directions, and the single index and the reflectance follow from the mean electronic permittivity. The principal indices are listed lowest first, and the birefringence is their spread.", "Tensors have x along a and y in the plane of a and b, and a Born tensor is that of the atom at its site's listed position, with a row for each direction of the field. An element's sites are numbered in the structure's order.", "The listed frequencies are harmonic, at Γ and transverse, with each degenerate set given once. Stability away from Γ wasn't calculated.", "The remaining notes are on the crystal's structure and ground state.", "The gap in r²SCAN is typically 20 to 30% too narrow, by our tests."], "values": {"static_permittivity": 15.1, "electronic_permittivity": 3.58, "ionic_permittivity": 11.5, "refractive_index": 1.89, "principal_refractive_indices": [1.87, 1.903, 1.903], "birefringence": 0.033, "reflectance_below_the_gap": 0.095, "electronic_polarisability_Å3_per_formula_unit": 24.2, "static_permittivity_tensor": [[14.1, 0, 0], [0, 14.1, 0], [0, 0, 17.1]], "electronic_permittivity_tensor": [[3.62, 0, 0], [0, 3.62, 0], [0, 0, 3.5]], "born_charges_e": [{"site": "Li", "mean": 1.23, "tensor": [[1.05, 0.08, 0], [-0.08, 1.05, 0], [0, 0, 1.57]]}, {"site": "Ti", "mean": 5.92, "tensor": [[5.95, 0.17, 0], [-0.17, 5.95, 0], [0, 0, 5.86]]}, {"site": "P", "mean": 4.68, "tensor": [[5.38, 0, 0], [0, 4.53, 0.11], [0, -1.46, 4.14]]}, {"site": "O1", "mean": -2.22, "tensor": [[-1.6, 0.83, 0.79], [0.93, -2.58, -1.44], [0.64, -1.42, -2.48]]}, {"site": "O2", "mean": -2.3, "tensor": [[-1.53, 0.83, 0.29], [1.0, -3.56, -0.78], [0.6, -1.13, -1.81]]}], "infrared_active_frequencies_cm-1": [84, 96, 117, 146, 174, 193, 222, 250, 282, 293, 303, 312, 341, 358, 368, 429, 537, 559, 576, 630, 671, 976, 993, 1002, 1011, 1056, 1205], "permittivity_that_each_adds": [0.23, 0.13, 0.17, 0.38, 0.71, 0.45, 0.01, 2.2, 0.35, 0.03, 0.22, 1.56, 3.1, 0.57, 0.0, 0.01, 0.0, 0.06, 0.03, 0.09, 0.0, 0.19, 0.37, 0.28, 0.31, 0.03, 0.04], "other_optical_frequencies_cm-1": [94, 96, 139, 163, 173, 182, 192, 198, 225, 235, 238, 244, 273, 275, 291, 307, 349, 359, 374, 390, 424, 440, 440, 446, 450, 502, 540, 551, 567, 582, 599, 646, 690, 980, 994, 1005, 1024, 1037, 1060, 1061, 1084, 1207, 1216], "highest_polar_longitudinal_frequency_cm-1": 1254}, "structure": {"cell": {"a": 8.546, "c": 20.785}, "sites": [["Li", "6b", 0, 0, 0], ["Ti", "12c", 0, 0, 0.1409], ["P", "18e", 0.2909, 0, 0.25], ["O", "36f", 0.0009, 0.1878, 0.1899], ["O", "36f", 0.0233, 0.1879, 0.9203]], "relaxed_in": "r²SCAN", "starting_structure": "a measured one from the Crystallography Open Database"}, "ground_state": {"method": "r²SCAN", "program": "dft", "energy_above_hull_meV_per_atom": 0, "magnetic_order": "none"}, "notes_on_the_results": {"notes": ["Of the 11.5 that the ions add to the mean permittivity, 3.10 comes from the vibration at 341 cm⁻¹ (kinetic energy 54% O and 43% Ti), 2.20 from that at 250 cm⁻¹ (39% Li, 37% O and 21% Ti) and 1.56 from that at 312 cm⁻¹ (69% O and 25% Ti). The lowest vibration that adds 0.1 or more is at 84 cm⁻¹ (65% Li and 26% O), and adds 0.23. The polar vibrations' mean frequency, weighted by what each adds and taken over inverse squares, is 237 cm⁻¹.", "The lowest optical vibration's kinetic energy is 65% Li and 26% O, and the highest one's 67% O and 32% P.", "The structure's symmetry forbids piezoelectricity."]}, "run_times": {"this_property": ["r²SCAN DFPT Γ-point phonons, permittivity and Born charges with their ground state (36 atoms, 50 k-points): 21 min on 16 vCPUs (AMD EPYC)."]}}